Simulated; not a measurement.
{"formula": "CaAu2Ge2", "space_group": "I4/mmm", "property": "core-level shift in X-ray photoemission", "of": {"line": "Au 4f", "reference": "gold, in space group 225"}, "method": {"name": "r²SCAN without spin–orbit coupling, with a core electron lifted to the Fermi level on one atom in a supercell of 40 atoms, and the valence electrons relaxed (ΔSCF). Our own script subtracts the reference crystal's result", "program": "VASP 6.6.1", "known_error": "In our tests on 43 lines of metals it missed the measured shifts by 0.3 eV on average, and Pd's and Pt's in intermetallics were about 0.6 too high."}, "notes": ["A positive shift is a higher binding energy than the reference's. The initial-state part is from the level's depth in the ground state, and the screening part is positive where the hole is screened less well than in the reference. Satellites, vibrations and surfaces are left out.", "The level's depth is from the crystal's own cell, and the screening part from two runs of the supercell with the same settings, with the hole and without. There the hole's atom is a species of its own, and the others may have softer PAW files.", "The reference was calculated at its measured structure."], "values": {"binding_energy_from_the_fermi_level_eV": 84.82, "binding_energy_shift_eV": 0.82, "initial_state_part_eV": 0.74, "screening_part_eV": 0.08, "counted_from": "the Fermi level", "reference_counted_from": "the Fermi level"}, "structure": {"cell": {"a": 4.456, "c": 10.295}, "sites": [["Ca", "2a", 0, 0, 0], ["Au", "4d", 0, 0.5, 0.25], ["Ge", "4e", 0, 0, 0.3818]], "relaxed_in": "r²SCAN", "starting_structure": "a measured one from the Crystallography Open Database"}, "ground_state": {"method": "r²SCAN", "program": "our DFT code", "energy_above_hull_meV_per_atom": 40, "magnetic_order": "none"}, "run_times": {"this_property": ["VASP, r²SCAN ground state with its core levels, 2 runs: 14 s (1 atom, 23×23×23 k-mesh) and 63 s (5 atoms, 864 k-points) on 16 vCPUs (AMD EPYC).", "VASP, r²SCAN ΔSCF core-level binding energy from a ground state and a core-hole run, 2 runs: 2.1 min (27 atoms, 4×4×4 k-mesh) and 12 min (40 atoms, 32 k-points) on 16 vCPUs (AMD EPYC).", "Together these used 4.2 vCPU-hours.", "Its runs, timed or not, include those on its reference."]}}